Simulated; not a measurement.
{"formula": "LiAlSi", "space_group": "F-43m", "property": "band gap", "method": {"name": "HSE06, without phonons or spin–orbit coupling, but for the values that name the coupling", "program": "dft"}, "structure": {"cell": {"a": 5.918}, "sites": [["Li", "4a", 0, 0, 0], ["Al", "4b", 0.5, 0.5, 0.5], ["Si", "4c", 0.25, 0.25, 0.25]], "relaxed_in": "r²SCAN", "starting_structure": "a measured one from the Crystallography Open Database"}, "values": {"band_gap_eV": 0.48, "gap_type": "indirect", "valence_top_at": "Γ", "conduction_bottom_at": "X", "least_direct_gap_eV": 2.29, "least_direct_gap_at": "Γ", "band_gap_with_spin_orbit_eV": 0.47}, "ground_state": {"method": "r²SCAN", "program": "dft", "energy_above_hull_meV_per_atom": 0, "band_gap_eV": 0.31, "magnetic_order": "none"}, "notes_on_the_results": {"notes": ["The gap with spin–orbit coupling is HSE06's, less the 0.01 eV that the coupling takes from the gap in r²SCAN on this structure."], "on_the_method": {"known_error": "In our tests on 27 semiconductors to which it gave under 1 eV, HSE06 missed the measured gap by 0.2 eV on average."}}, "run_times": {"this_property": ["HSE06 single point with band energies (3 atoms, 7×7×7 k-mesh, bands at 2 k-points): 4 s on 16 vCPUs (AMD EPYC).", "r²SCAN+SOC single point with band energies (3 atoms, 7×7×7 k-mesh, with a search for the band edges over many further k-points): 7 s on 4 vCPUs (AMD EPYC).", "Together these used 92 vCPU-seconds.", "Of these, the runs added for a study of the band edges with spin–orbit coupling (methods run: r²SCAN+SOC) used 28 vCPU-seconds.", "A calculation may also rest on runs that weren't added for it."]}}